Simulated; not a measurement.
{"formula": "Pd3Pt7Cu2", "space_group": "P2/m", "property": "magnetic ground state among collinear orders", "method": {"name": "r²SCAN", "program": "dft", "known_error": "On metals with no moment on V to Ni or in an f shell in our tests, it told rightly whether a magnet has a net moment or is an antiferromagnet in 4 of 7, gave moments to 7 of 18 that have no magnetic order, and made weak magnets' moments several times too large. Its competing phases and elements may have used any of our builds. Put on one zero, their energies agreed within 0.13 meV per atom in nine of ten, but about one magnetic run in fifty ended in another state."}, "notes": ["The moments are spins alone, and a site's is that within a sphere whose radius is about 0.4 of its atom's shortest bond.", "A label such as Pd1 counts that element's sites, in the structure's order.", "The values with spin–orbit coupling rest on a further run, with no atom moved and the spins started along c. All the others leave it out."], "caution": "Some of these results are doubtful; see the notes after them.", "values": {"magnetic_order": "antiferromagnetic", "kind_of_order_is_decided_in_this_method": false, "net_moment_μB_per_formula_unit": 0.0, "site_moments_μB": {"Pd1": [0.27, -0.27], "Pd2": [0.05, -0.05], "Pt1": [0.19, -0.19], "Pt3": [0.12, -0.12], "Pt4": [0.11, -0.11]}, "with_spin_orbit": {"sizes_of_spin_moments_μB": {"Pd": 0.0, "Pt": 0.0}}, "without_it_on_the_same_k_points": {"sizes_of_spin_moments_μB": {"Pd": {"from": 0.05, "to": 0.29}, "Pt": {"from": 0.0, "to": 0.21}}}, "list_of_orders": [{"order": "the ground state's order (spins opposed in all of the Pd1–Pd1 pairs at 13.33 Å)", "energy_meV_per_magnetic_atom": -0.7}, {"order": "parallel spins", "energy_meV_per_magnetic_atom": 0}, {"order": "no moments", "energy_meV_per_magnetic_atom": 4.1}]}, "structure": {"cell": {"a": 4.985, "b": 2.705, "c": 13.329, "beta": 95.97}, "sites": [["Pd", "1a", 0, 0, 0], ["Pd", "2n", 0.0432, 0.5, 0.661], ["Pt", "1e", 0.5, 0.5, 0], ["Pt", "2m", 0.2492, 0, 0.4935], ["Pt", "2m", 0.273, 0, 0.8295], ["Pt", "2n", 0.2301, 0.5, 0.1726], ["Cu", "2m", 0.4652, 0, 0.3294]], "relaxed_in": "r²SCAN", "starting_structure": "a calculated one from the Alexandria database"}, "ground_state": {"method": "r²SCAN", "program": "dft", "energy_above_hull_meV_per_atom": 96}, "notes_on_the_results": {"notes": ["By their coarse meshes of k-points, the list's energies can be several meV off.", "The magnetic order is undecided, since the lowest states are too close to rank with confidence. One of them has a net moment of 1.1 μB per formula unit, and the values are for another. Spins are parallel out to 13.11 Å, and opposed in all of the Pd1–Pd1 pairs at 13.33 Å and in all of the Pt1–Pt1 pairs at 13.33 Å. The spins form alternating (001) layers, 13.3 Å apart. DFT often gives a metal weak moments that the real one lacks, so this one's may not be real.", "This is the lowest state found from 12 collinear starts. The list's distances and energies, per magnetic atom, are from rougher runs with fewer k-points, on the structure relaxed from parallel spins. With the full k-points, and relaxed only where that promised a gain, this state lies 0.4 meV per magnetic atom below parallel spins. Relaxing this order promised next to no gain, so its structure is the one to which the parallel start relaxed. The atoms that count as magnetic here are 1/3 of the Pd and 1/7 of the Pt.", "The moments vanish in a run with spin–orbit coupling, so the magnetic order that is given may exist only without it."]}}